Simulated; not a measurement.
{"formula": "BaSn", "space_group": "Cmcm", "property": "Seebeck coefficient against doping and temperature", "of": {"carriers": "electrons"}, "method": {"name": "Boltzmann equation at a constant relaxation time, on r²SCAN's bands with spin–orbit coupling", "program": "The DFT code and BoltzTraP2 26.3.1", "known_error": "In our tests on six undoped semimetals at 300 K, it had the wrong sign in four, and missed the measured coefficients by 9 to 177 μV/K. In later tests with the DFT code on ScAs and WSi₂, whose bands overlap by over 1 eV, it had the right signs, and missed their small coefficients by up to 7 μV/K. Our only test on a doped crystal whose bands overlap by over 0.1 eV in r²SCAN was Cu₃SbSe₄, which is really a semiconductor, and there it missed measured coefficients by up to 340 μV/K."}, "notes": ["BoltzTraP2 interpolated the bands from 807 k-points that symmetry leaves distinct, and misses further points near the edges by about 3 meV.", "Each mass is that of one parabolic band with as many electrons and the same conductivity or Seebeck coefficient. Those are of the electrons alone, and count the undoped crystal's own among them.", "The values without an axis are for grains of all orientations side by side.", "While one sign of carrier conducts, the coefficient depends on how the relaxation time changes with energy, and not on its length. The second set of values has scattering in proportion to the density of states, which in doped crystals missed measurements by more, nearly always falling short, and sometimes had the wrong sign. Among undoped semimetals it had the measured sign in CoSi, NbP, NbAs, TaAs and ScAs, but on r²SCAN's bands not in Fe₂VAl.", "Doping only moves the Fermi level in the static crystal's bands, which is crude at 10²¹ per cm³. Phonon drag and polarons are left out, and whether the crystal can be so doped or so heated isn't calculated."], "caution": "Some of these results are doubtful; see the notes after them.", "values": {"net_doping_per_cm3": [1e+18, 1e+19, 1e+20, 1e+21], "seebeck_coefficient_microvolt_per_K": {"300 K": [-5, -5, -6, -17], "600 K": [-8, -8, -11, -37], "900 K": [-16, -16, -19, -47]}, "seebeck_coefficient_with_scattering_by_density_of_states_microvolt_per_K": {"300 K": [20, 20, 19, 33], "600 K": [43, 43, 44, 46], "900 K": [46, 46, 48, 53]}, "seebeck_coefficient_by_axis_microvolt_per_K": {"a": {"300 K": [4, 4, 4, 11], "600 K": [16, 16, 15, 13], "900 K": [28, 28, 27, 14]}, "b": {"300 K": [-56, -56, -57, -67], "600 K": [-115, -115, -117, -115], "900 K": [-150, -150, -151, -137]}, "c": {"300 K": [-3, -3, -4, -15], "600 K": [-7, -7, -10, -35], "900 K": [-19, -19, -22, -47]}}, "conductivity_over_relaxation_time_1e18_per_ohm_m_s": {"300 K": [54, 54, 55, 63], "600 K": [57, 57, 57, 66], "900 K": [60, 61, 61, 69]}, "conductivity_over_relaxation_time_by_axis_1e18_per_ohm_m_s": {"a": {"300 K": [53, 53, 53, 48], "600 K": [55, 55, 54, 49], "900 K": [58, 58, 57, 52]}, "b": {"300 K": [12, 12, 14, 32], "600 K": [14, 14, 15, 33], "900 K": [16, 17, 18, 34]}, "c": {"300 K": [98, 98, 98, 110], "600 K": [100, 100, 100, 120], "900 K": [110, 110, 110, 120]}}, "undoped_seebeck_coefficient_microvolt_per_K": {"300 K": -5, "600 K": -8, "900 K": -16}, "undoped_seebeck_coefficient_with_scattering_by_density_of_states_microvolt_per_K": {"300 K": 20, "600 K": 43, "900 K": 46}, "undoped_seebeck_coefficient_by_axis_microvolt_per_K": {"a": {"300 K": 4, "600 K": 16, "900 K": 28}, "b": {"300 K": -56, "600 K": -115, "900 K": -150}, "c": {"300 K": -3, "600 K": -7, "900 K": -19}}, "undoped_conductivity_over_relaxation_time_1e18_per_ohm_m_s": {"300 K": 54, "600 K": 57, "900 K": 60}, "undoped_conductivity_over_relaxation_time_by_axis_1e18_per_ohm_m_s": {"a": {"300 K": 53, "600 K": 55, "900 K": 58}, "b": {"300 K": 12, "600 K": 14, "900 K": 16}, "c": {"300 K": 98, "600 K": 100, "900 K": 110}}, "undoped_carriers_of_each_sign_per_cm3": {"300 K": 3.3e+20, "600 K": 3.8e+20, "900 K": 4.8e+20}, "fermi_level_above_the_conduction_band_bottom_eV": {"300 K": [0.13, 0.13, 0.14, 0.25], "600 K": [0.12, 0.12, 0.13, 0.23], "900 K": [0.09, 0.09, 0.11, 0.21]}, "conductivity_mass_in_electron_masses": {"300 K": [0.6, 0.6, 0.61, 0.7], "600 K": [0.66, 0.66, 0.67, 0.75], "900 K": [0.74, 0.74, 0.75, 0.82]}, "seebeck_mass_in_electron_masses": {"300 K": [1.5, 1.5, 1.5, 2.0], "600 K": [1.7, 1.7, 1.7, 2.1], "900 K": [1.9, 1.9, 2.0, 2.2]}, "highest_power_factor_over_relaxation_time_1e10_W_per_m_K2_s": {"300 K": 1.8, "600 K": 8.8, "900 K": 15}, "doping_at_that_power_factor_per_cm3": {"300 K": 1e+21, "600 K": 1e+21, "900 K": 1e+21}, "seebeck_coefficient_at_that_power_factor_microvolt_per_K": {"300 K": -17, "600 K": -37, "900 K": -47}, "overlap_of_these_bands_eV": 0.35}, "structure": {"cell": {"a": 5.374, "b": 12.63, "c": 4.708}, "sites": [["Ba", "4c", 0, 0.1344, 0.25], ["Sn", "4c", 0, 0.4274, 0.25]], "relaxed_in": "r²SCAN", "starting_structure": "a measured one from the Crystallography Open Database"}, "ground_state": {"method": "r²SCAN", "program": "dft", "energy_above_hull_meV_per_atom": 0, "magnetic_order": "none"}, "notes_on_the_results": {"notes": ["The undoped crystal's own electrons and holes change the coefficient by 10 μV/K or more up to 10²¹ per cm³ at 300 K, up to 10²¹ at 600 K and up to 10²¹ at 900 K, and the second set's often at heavier doping and lower temperature too. Those values hang on the overlap, and on giving electrons and holes the same relaxation time. r²SCAN can close a real gap. HSE06 gives these bands no gap.", "The bands have an overlap of 0.35 eV, against an overlap of 0.39 eV without spin–orbit coupling. A narrow gap or an overlap can change much with the method, and these results with it.", "Within 0.3 eV of their bottom, the conduction bands have minima at a point near k = (0, 0, 0.37) (2 valleys), at a point near k = (0.21, 0.99, 0) (2 valleys, 0.05 eV higher) and at the zone-boundary point k = (0, 1, 0) (one valley, 0.20 eV higher). Here k is in the reciprocal axes of the conventional cell. Valleys with a barrier of under 15 meV between them count as one.", "If the real crystal has a gap, even HSE06 may leave it too narrow or closed, since the structure was relaxed without one, which can move the bonds that set it.", "The undoped values hang on the overlap, and the coefficient above all on the assumption that electrons and holes have the same relaxation time. At 300, 600 and 900 K the two sets disagree even in its sign, so the bands alone don't settle it.", "The highest power factor is sought among the dopings of 10¹⁷ to 10²¹ per cm³ that give the coefficient the carriers' own sign, and leave the Fermi level within 0.5 eV of the overlap. At 300, 600 and 900 K it is still rising at one of those limits. At 300, 600 and 900 K its coefficient is under 100 μV/K in size, so the carriers' own conduction of heat would leave a poor thermoelectric."]}, "run_times": {"this_property": ["r²SCAN+SOC single point with band energies, 4 runs (4 atoms, 336 k-points): from 12 s (bands at 50 k-points) to 30 s (bands at 263 k-points) on 16 vCPUs (AMD EPYC), summing to 91 s.", "BoltzTraP2, band interpolation and Boltzmann transport (4 atoms, 6 bands, 807 irreducible k-points): 21 s on 4 vCPUs (AMD EPYC).", "BoltzTraP2, band interpolation and search for valleys (4 atoms, 6 bands, 807 irreducible k-points): 19 s on 4 vCPUs (AMD EPYC).", "Together these used 27 vCPU-minutes."]}}